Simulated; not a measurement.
{"formula": "SrSbS2F", "space_group": "P-1", "property": "point defect", "of": {"defect": "Li on Sr's site", "site": ["Sr", "2i", 0.2318, 0.4792, 0.106]}, "method": {"name": "HSE06 supercell at one k-point, with the atoms held where r²SCAN+rVV10 left them after a search in PBEsol, and corrected for its size", "program": "VASP 6.6.1, with our DFT code for the band gap and the permittivities, and pydefect 0.10.1 for the correction", "known_error": "Only two deep acceptors' levels were checked, which were 0.06 and 0.13 eV deeper than measured; it binds localised holes less deeply than our study in r²SCAN, by up to 2 eV in the widest gaps."}, "notes": ["Only the nearest neighbours are listed, so longer bonds may be left out.", "The remaining notes are on the crystal's structure and ground state.", "The gap in r²SCAN+rVV10 is typically 20 to 30% too narrow, by our tests."], "caution": "Some of these results are doubtful; see the notes after them.", "values": {"host_band_gap_eV": 2.06, "stable_charges": [0, -1], "further_charges_may_be_stable": true, "transition_levels": [{"charges": "0/-1", "above_valence_band_eV": null, "below_conduction_band_eV": null}]}, "structure": {"cell": {"a": 5.785, "b": 5.857, "c": 13.34, "alpha": 85.58, "beta": 86.12, "gamma": 89.84}, "sites": [["Sr", "2i", 0.2318, 0.4792, 0.106], ["Sr", "2i", 0.2682, 0.0162, 0.8939], ["Sb", "2i", 0.2295, 0.9635, 0.3688], ["Sb", "2i", 0.2735, 0.5975, 0.6318], ["S", "2i", 0.1599, 0.3813, 0.3772], ["S", "2i", 0.2186, 0.9615, 0.1909], ["S", "2i", 0.2809, 0.5278, 0.8093], ["S", "2i", 0.335, 0.0203, 0.6291], ["F", "2i", 0.0001, 0.2489, 0.9993], ["F", "2i", 0.5, 0.2516, 0.9992]], "relaxed_in": "r²SCAN+rVV10", "starting_structure": "a calculated one from the Open Quantum Materials Database"}, "ground_state": {"method": "r²SCAN+rVV10", "program": "our DFT code", "energy_above_hull_meV_per_atom": 0, "magnetic_order": "none"}, "notes_on_the_results": {"notes": ["Charges from +1 to −1 were calculated, in a supercell of 80 atoms whose images lie 11.7 Å apart. There, at one mean-value k-point, away from Γ, VASP relaxed ten defect structures with PBEsol, and then, with r²SCAN+rVV10, the best at each charge that the defect held. A relaxation stops, often at its first step in the second functional, once it is predicted to gain under 4 meV more in the first or 8 meV in the second, and that gain is counted. One that runs out of steps may have up to 50 meV left. The size correction (after Kumagai and Oba) uses a static permittivity of 10.0 to 14.3 by axis. Of two sites it is on the one that is lowest at a charge of −1, by 0.01 eV in PBEsol. Its other charges were started only there, and on another site its levels may differ.", "VASP then ran HSE06 on two of the defect's structures and on the perfect cell, with the atoms held. Those are the states that were stable in r²SCAN or might become so, and the hybrid hasn't tested any other charge. The valence-band top is the perfect cell's highest level, moved by r²SCAN's step from its k-point to the true top, and the gap of 2.1 eV is HSE06's by our DFT code. These values leave out spin–orbit coupling, which hardly changes the ground state's gap.", "As the Fermi level rises through the gap, the defect's charge goes from 0 to −1. (0/−1) isn't settled: at a charge of 0, the study in r²SCAN, with self-interaction taken out, traps its hole, and the hybrid binds it less than that study does, and by under 0.6 eV if at all, on a structure from that study. It isn't known whether the defect can turn positive.", "Counting from the valence-band top, the study from r²SCAN+rVV10's energies, in the same gap, has (0/−1) at 0.70 eV. That study's energy at a charge of 0 isn't plain r²SCAN's, whose self-interaction tends to spread a carrier. The trapped hole's energy is taken from its orbital, as calculated in the same structure without that carrier.", "At a charge of −1, it has 4 F at 2.04 to 2.08 Å, where Sr had 4 F at 2.49 Å and 4 S at 3.10 to 3.15 Å (of which 4 S are now 3.55 to 3.67 Å away), and lies 1.0 Å off the site.", "With self-interaction taken out, the study in r²SCAN traps a hole 0.70 eV from the valence-band top, at a charge of 0. Methods can differ by half an eV or more on such a carrier, even on one structure.", "These further numbers aren't settled. A state at a charge of 0 isn't counted, since a carrier is bound less than in r²SCAN with its self-interaction taken out. If it is counted, then by HSE06's own states, at 0 and −1, (0/−1) lies 0.38 eV above the valence-band top.", "No starting structure put a second hole into the first one's distortion, so a state with two may lie lower than any here, which would deepen its level or add one."]}, "run_times": {"this_property": ["Our DFT code, r²SCAN single point (20 atoms, 24 k-points): 19 s on 4 vCPUs (AMD EPYC).", "Our DFT code, r²SCAN single point (20 atoms, 100 k-points): 16 s on 16 vCPUs (AMD EPYC).", "Our DFT code, r²SCAN single point with band energies, 3 runs (20 atoms, 24 k-points): from 8 s (bands at 15 k-points) to 13 s (bands at 70 k-points) on 16 vCPUs (AMD EPYC), summing to 33 s.", "Our DFT code, HSE06 single point with band energies (20 atoms, 24 k-points, bands at 3 k-points): 2.0 min on 32 vCPUs (Intel Xeon).", "Our DFT code, r²SCAN single point with band energies (20 atoms, 50 k-points, bands at 4 k-points): 13 s on 16 vCPUs (Intel Xeon).", "Our DFT code, r²SCAN DFPT Γ-point phonons, permittivity and Born charges with their ground state (20 atoms, 36 k-points, further k-points of its own for the field's response): 4.0 min on 16 vCPUs (Intel Xeon).", "pydefect, finite-size charge corrections, 18 runs: 1 to 6 s each on 4 vCPUs, summing to 50 s.", "Its runs, timed or not, include those on the perfect crystal, and the semilocal search for the defect's structures."]}}